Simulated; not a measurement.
{"formula": "Mn3Co", "space_group": "Cmcm", "property": "plasma frequency and Fermi velocity", "method": {"name": "r²SCAN", "program": "The DFT code and BoltzTraP2 26.3.1", "known_error": "In our tests on 28 metals, its plasma frequencies missed the measured ones by 13% in the median and were mostly too high, most of all in the magnets Fe and FeSn, at 1.7 and 2.6 times the measured."}, "notes": ["BoltzTraP2 interpolated the bands from 325 irreducible k-points. The sums over the Fermi surface are at 300 K, without spin–orbit coupling. The plasma frequency is Drude's, unscreened. All electrons are taken to have one mean free path λ, which isn't calculated. Correlations that make electrons heavier are left out.", "These are the figures of the magnetic order that is given, and can change much with that order.", "The remaining notes are on the crystal's structure and ground state.", "r²SCAN puts the magnetic metals Cr, Fe and Co too low in energy beside many of their compounds, so one that has been made can seem unstable, most of all where that element is among its competing phases.", "A non-collinear magnetic order, of which none was calculated, may be lower.", "r²SCAN can give a metal moments that are too large, or that the real one lacks, and can choose the wrong order.", "r²SCAN's large moments on Mn made several metals' volumes over 5% too large in our tests."], "structure": {"cell": {"a": 5.593, "b": 8.612, "c": 4.277}, "sites": [["Mn", "4c", 0, 0.147, 0.25], ["Mn", "8g", 0.2479, 0.3882, 0.25], ["Co", "4c", 0, 0.6324, 0.25]], "relaxed_in": "r²SCAN", "starting_structure": "a calculated one from the Materials Project"}, "values": {"plasma_frequency_eV": 2.96, "rms_fermi_velocity_1e5_m_per_s": 3.1, "resistivity_times_mean_free_path_1e-16_ohm_m2": 19.4, "lowest_plasma_frequency_eV": 2.36, "highest_plasma_frequency_eV": 3.76, "resistivity_times_mean_free_path_along_best_axis_1e-16_ohm_m2": 12.5, "resistivity_times_mean_free_path_along_worst_axis_1e-16_ohm_m2": 33.1, "spin_polarisation_of_current_percent": 47}, "ground_state": {"method": "r²SCAN", "program": "dft", "energy_above_hull_meV_per_atom": 64, "magnetic_order": "ferrimagnetic"}, "notes_on_the_results": {"notes": ["The plasma frequency is 3.76 eV along c, 2.55 along b and 2.36 along a, with a root mean square of 2.96.", "The resistivity times λ is 12.5 × 10⁻¹⁶ Ω m² along c, 22.5 along a and 33.1 along b, with a harmonic mean of 19.4.", "The mean plasma frequency is 2.54 eV for the majority spin and 1.52 eV for the minority spin, which add in squares. In these sums the two spins have 0.20 and 0.24 states per eV and atom, with root-mean-square velocities of 3.94 and 2.17 × 10⁵ m/s. With one relaxation time, the current's spin polarisation is 47%, in favour of the majority spin.", "The remaining notes are on the crystal's structure and ground state.", "The crystal's relaxation began in space group P6_3/mmc with 8 atoms in the primitive cell, and didn't keep that symmetry."]}, "run_times": {"this_property": ["r²SCAN single point with band energies, 3 runs (8 atoms, 864 k-points, spin-polarised): from 16 s (bands at 135 k-points) to 25 s (bands at 320 k-points) on 16 vCPUs (AMD EPYC), summing to 59 s.", "BoltzTraP2, band interpolation and Boltzmann transport, 2 runs (8 atoms): 6 s (13 bands, 135 irreducible k-points) and 6 s (14 bands, 325 irreducible k-points) on 4 vCPUs (Intel Xeon).", "Together these used 17 vCPU-minutes."]}}